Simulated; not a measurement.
{"what": "the Hf 4f and O 1s XPS lines at a defect", "defect": "a vacancy of O", "place": "4.3 Å from the electrode's outer plane at interface 2, in the amorphous HfO₂", "stack": "amorphous HfO₂ between TiN(001) electrodes", "series": ["XPS lines: A vacancy of O, in a stack of amorphous HfO₂ between TiN(001) electrodes, by its depth"], "model": "The clean cell has 289 atoms and an area of 116 Å², with sides of 10.8 and 10.8 Å. It repeats the electrode and the oxide with no vacuum, so it's a shorted capacitor with two interfaces, whose outer planes of metal are 18.8 Å apart. The electrode is 5 atomic planes of rock-salt TiN(001). It has r²SCAN's lattice. The oxide has its exact formula, with no further oxygen for the electrode. So thin a glass lies partly in layers along the electrodes. The learned potential PET-MAD melted the oxide and cooled it over 19 ps to its bulk's density, with springs that kept the electrode whole and the layers from mixing. r²SCAN took the lowest of 3 such stacks, tried 14 local disturbances on it (none of the last round lowered it by over 0.06 eV), and relaxed its atoms and period. It is one model, and a real interface has many structures. A barrier comes from a straight line through the oxide's inner potentials, extended towards the metal, though in a glass they can bend. ", "method": "XPS binding energies by ΔSCF in VASP 6.6.1, with plane waves to 420 eV and PAW potentials, in the meta-GGA r²SCAN, the meta-GGA LAK and the GGA PBEsol, each self-consistent. A binding energy is the total energy with one core electron taken from one atom, less the ground state's, with the atoms held. The valence electrons relax about the hole. The hole is spherical and has no spin, and the other core electrons are frozen, so there are no multiplets, spin–orbit splittings, satellites or widths. The structures were relaxed beforehand in our DFT code's r²SCAN. The runs have the one k-point (¼, ¼, 0), 0.2 eV of Gaussian smearing and no spin. The electron goes to the Fermi level, so the cell stays neutral. The hole's periodic images are removed by this study's own model of a Gaussian charge between grounded plates, with the oxide's calculated optical permittivity. The metal's electrons screen the hole, partly on its own atom, whose gain is counted in the bands within about 1 eV of the Fermi level. Holes are made only in the metal and within about 5.5 Å of it, since in so small a cell a further one and its images can pull the oxide's conduction band down to the Fermi level. The defect has the lowest form that a search found near its site, from starts that were built by rule or proposed by learned potentials. It's named as it was built, and its bonds show what it became. Only a few of the added and near atoms have a hole. Most near ones were picked for a bond to an added atom or for the largest change of their potential in our DFT code, so they aren't typical. The Fermi level sets its charge. Its own images are removed by that model too, with the static permittivity and a charge that is fitted to the far atoms' levels. The PAW files are Hf_sv_GW, N, O and Ti_sv. Where mixing didn't settle, a run went on by direct minimisation, and any error from FEXCP is that first try's.", "known_errors": "Against measurements, this study's HSE06 values (r²SCAN's at metals) were off on average by 0.32 eV (28.4%) in 55 shifts of atoms at interfaces or defects (with the right sign in 50 of the 51 of 0.3 eV or more), 0.33 eV (12.1%) in 16 shifts between layers (with the right sign in 16 of the 16 of 0.3 eV or more) and 0.42 eV (42% of a typical shift of 1 eV) in 38 lines counted from another element's or from a metal's Fermi level. Our marks are 25% with nine right signs in ten for each of the first two groups, and 0.5 eV for the third. By those, the first misses. Without GeO₂'s values, whose miss led us to change Ge's PAW file, the first group was 0.29 eV (26.6%) off, and the first misses. 49 more measured values have no calculated one. A measured peak's assignment to a bonding is itself often inferred, and some were measured on another shell, as Ga's and Ge's 3d. Of the shifts in the first two groups, O's 12 were 0.50 eV (32.1%) off. As a test of the frozen core, HSE06's shifts between gas molecules were set against all-electron ΔSCF in PySCF: Hf 4f was, on average over 3 shifts, 0.29 eV (21%) too large; O 1s was, on average over 15 shifts, 0.02 eV (1%) off. The oxide's binding energies include this model's interface dipole, and are probably too high: against 18 measurements, such stacks' barriers for electrons in our DFT code's HSE06 were 0.8 eV off on average (25%) with oxidised interfaces and 1.3 eV (42%) with stoichiometric ones, mostly too low. In r²SCAN, in two stacks on Ru, a 4 × 4 mesh of k-points lowered the metal's line by 0.12 to 0.13 eV, which can be most of a metal atom's shift, and six of the oxide's by up to 0.06 eV (6% of a shift of 1 eV). In four stacks, twice the area moved eight of the oxide's lines by −0.07 to +0.12 eV. It raised most those whose hole draws part of an electron into the oxide, as happens where the barrier is low. ", "notes": ["No value is given where the hole and its periodic images pull an empty level of the oxide down to the Fermi level, and so draw electrons from the metal, which sudden photoemission need not do. That is so in r²SCAN, LAK and PBEsol for Hf245 in the clean stack, Hf204 in the clean stack and Hf162 in the clean stack.", "A hole within 3.5 Å of the metal can take much of an electron from it. Its value is then that of this well-screened state, which lies up to about 1 eV under the poorly screened one, may hold only part of the line's intensity, and doesn't count in a mean line. That is so in r²SCAN, LAK and PBEsol for Hf256 in the clean stack and Hf256 with the defect."], "conventions": "A shift is positive where the binding energy is higher, and counts from a layer's mean line in the clean stack: Hf 4f and O 1s from that of the amorphous HfO₂. A mean line is that of the layer's regular inner atoms, with their mean initial state and the mean screening of up to three of them. In the oxide they are those 3 to 5.5 Å from the metal, which screens them more than it would a thick film, and so unevenly that this zero is uncertain by a few tenths of an eV. A shift's initial-state part is that of the core's Kohn–Sham level in the ground state, and its final-state part is the rest, which comes from how the hole is screened. Each binding energy is calculated as a difference from the same line in a gas, and put on an absolute scale by the measured O 1s at 539.9 eV in H₂O (as given in Huang, J. Chem. Theory Comput., 20, 7990, 2024). A shift uses no measured value. Bader charges are our DFT code's, in r²SCAN, without the hole. Atoms keep their numbers in the clean stack. A depth counts from the plane that divides two layers, which an interface's own atoms can lie on either side of. Added atoms follow the last. A change is an atom's binding energy with the defect, less its own in the clean stack. Places in Å count from the defect's centre, with z across the layers.", "mean_lines_of_the_clean_stack": [{"line": "Hf 4f", "layer": "amorphous HfO₂", "inner_atoms": 13, "of_which_a_hole_counts_in_the_mean": 0, "shift_eV": "the zero", "standard_deviation_of_their_initial_state_shifts_in_PBEsol_eV": 0.35}, {"line": "O 1s", "layer": "amorphous HfO₂", "inner_atoms": 30, "of_which_a_hole_counts_in_the_mean": 3, "shift_eV": "the zero", "O 1s binding energy from the Fermi level, eV": {"r²SCAN": 531.38, "LAK": 531.43, "PBEsol": 531.34}, "standard_deviation_of_their_initial_state_shifts_in_PBEsol_eV": 0.25, "part of the line that is screening by the other layers, in the continuum model, eV": -0.3}], "the_same_atoms_in_the_clean_stack": [{"atom": "Hf256", "place": "2.9 Å into the amorphous HfO₂ from the electrode's outer plane at interface 2", "bonds_angstrom": {"O139": 2.067, "O157": 2.139, "O247": 2.172, "O259": 2.183, "O142": 2.246, "O267": 2.288, "O285": 2.296}, "bader_charge": 2.72, "Hf 4f binding energy from the Fermi level, less that of gaseous HfF₄ from the vacuum, eV": {"r²SCAN": -7.86, "LAK": -7.71, "PBEsol": -7.9}, "its_gain_of_electrons_with_the_hole_in_r²SCAN": 0.69}, {"atom": "O248", "place": "4.5 Å into the amorphous HfO₂ from the electrode's outer plane at interface 2", "bonds_angstrom": {"Hf265": 2.065, "Hf174": 2.136, "Hf156": 2.262}, "bond_angles_degrees": [102, 105, 151], "bader_charge": -1.35, "O 1s shift, eV": {"r²SCAN": -0.21, "LAK": -0.23, "PBEsol": -0.21}, "parts_of_PBEsol's_shift_eV": {"initial_state": -0.14, "final_state": -0.07}, "O 1s binding energy from the Fermi level, eV": {"r²SCAN": 531.16, "LAK": 531.2, "PBEsol": 531.13}, "its_gain_of_electrons_with_the_hole_in_r²SCAN": 0.0}, {"atom": "O259", "place": "2.1 Å into the amorphous HfO₂ from the electrode's outer plane at interface 2", "bonds_angstrom": {"Ti21": 2.125, "Hf136": 2.143, "Hf256": 2.183, "Hf174": 2.393}, "bader_charge": -1.36, "O 1s shift, eV": {"r²SCAN": -0.41, "LAK": -0.44, "PBEsol": -0.36}, "parts_of_PBEsol's_shift_eV": {"initial_state": -0.08, "final_state": -0.28}, "O 1s binding energy from the Fermi level, eV": {"r²SCAN": 530.97, "LAK": 530.99, "PBEsol": 530.99}, "its_gain_of_electrons_with_the_hole_in_r²SCAN": -0.01}], "with_the_defect": [{"place": "4.3 Å into the amorphous HfO₂ from the electrode's outer plane at interface 2", "atoms_with_a_hole": [{"atom": "Hf256", "which": "2.3 Å from the defect's centre", "place": "3.0 Å into the amorphous HfO₂ from the electrode's outer plane at interface 2", "bonds_angstrom": {"O139": 2.082, "O259": 2.15, "O247": 2.19, "O157": 2.194, "O142": 2.232, "O285": 2.281, "O248": 2.825}, "bader_charge": 2.47, "Hf 4f binding energy from the Fermi level, less that of gaseous HfF₄ from the vacuum, eV": {"r²SCAN": -8.13, "LAK": -7.96, "PBEsol": -8.17}, "its_gain_of_electrons_with_the_hole_in_r²SCAN": 0.48, "change_eV": {"r²SCAN": -0.27, "LAK": -0.25, "PBEsol": -0.27}, "parts_of_PBEsol's_change_eV": {"initial_state": -0.21, "final_state": -0.06}}, {"atom": "O248", "which": "2.6 Å from the defect's centre", "place": "4.5 Å into the amorphous HfO₂ from the electrode's outer plane at interface 2", "bonds_angstrom": {"Hf265": 2.045, "Hf174": 2.176, "Hf156": 2.266, "Hf256": 2.825}, "bader_charge": -1.36, "O 1s shift, eV": {"r²SCAN": -0.16, "LAK": -0.2, "PBEsol": -0.11}, "parts_of_PBEsol's_shift_eV": {"initial_state": 0.08, "final_state": -0.19}, "O 1s binding energy from the Fermi level, eV": {"r²SCAN": 531.22, "LAK": 531.23, "PBEsol": 531.23}, "its_gain_of_electrons_with_the_hole_in_r²SCAN": 0.0, "change_eV": {"r²SCAN": 0.05, "LAK": 0.03, "PBEsol": 0.09}, "parts_of_PBEsol's_change_eV": {"initial_state": 0.22, "final_state": -0.13}}, {"atom": "O259", "which": "2.5 Å from the defect's centre", "place": "2.2 Å into the amorphous HfO₂ from the electrode's outer plane at interface 2", "bonds_angstrom": {"Hf136": 2.119, "Ti21": 2.139, "Hf256": 2.15, "Hf174": 2.421}, "bader_charge": -1.37, "O 1s shift, eV": {"r²SCAN": -0.39, "LAK": -0.43, "PBEsol": -0.31}, "parts_of_PBEsol's_shift_eV": {"initial_state": 0.01, "final_state": -0.32}, "O 1s binding energy from the Fermi level, eV": {"r²SCAN": 530.98, "LAK": 531.0, "PBEsol": 531.03}, "its_gain_of_electrons_with_the_hole_in_r²SCAN": 0.0, "change_eV": {"r²SCAN": 0.02, "LAK": 0.01, "PBEsol": 0.04}, "parts_of_PBEsol's_change_eV": {"initial_state": 0.09, "final_state": -0.05}}], "near_atoms_angstrom": {"Hf265": [1.2, -0.67, -1.46], "Hf136": [-0.5, -1.18, 1.71], "Hf256": [0.79, 1.64, 1.32], "O259": [1.37, -0.27, 2.12], "O139": [-1.0, 0.97, 2.14], "O218": [-0.09, 0.81, -2.46], "O248": [2.61, 0.09, -0.18], "O247": [-0.49, 2.69, -0.12], "O287": [1.07, -2.54, -0.38], "O154": [-1.68, -2.29, 0.09], "Hf213": [-1.76, 1.81, -1.43], "O272": [-0.26, -1.9, -2.53], "O152": [-2.95, 1.24, 0.16], "O142": [1.95, 2.7, -0.27], "O143": [-2.64, 0.28, -2.41], "O261": [-2.67, -1.25, 2.12], "O163": [2.52, 0.69, -2.71]}, "PBEsol's initial-state changes of the near atoms' lines, with no hole, eV": {"Hf265 4f": -0.02, "Hf136 4f": -0.11, "Hf256 4f": -0.21, "O259 1s": 0.09, "O139 1s": 0.05, "O218 1s": 0.13, "O248 1s": 0.22, "O247 1s": 0.01, "O287 1s": 0.11, "O154 1s": 0.08, "Hf213 4f": -0.1, "O272 1s": 0.01, "O152 1s": 0.01, "O142 1s": 0.0, "O143 1s": 0.0, "O261 1s": -0.02, "O163 1s": 0.01}}], "agreement_of_the_functionals_on_the_changes": {"margin": 0.1, "all methods": {"on_each_atom's_sign": {"agree": 1, "disagree": 0, "too_close_to_tell": 2}, "on_each_pair's_order": {"agree": 2, "disagree": 0, "too_close_to_tell": 1}}, "LAK against r²SCAN": {"on_each_atom's_sign": {"agree": 1, "disagree": 0, "too_close_to_tell": 2}, "on_each_pair's_order": {"agree": 2, "disagree": 0, "too_close_to_tell": 1}, "mean_difference": -0.00333, "mean_absolute_difference_as_percent_of_the_mean_size": 14.7, "mean_absolute_difference_in_changes_between_atoms_as_percent_of_their_mean_size": 12.5}, "PBEsol against r²SCAN": {"on_each_atom's_sign": {"agree": 1, "disagree": 0, "too_close_to_tell": 2}, "on_each_pair's_order": {"agree": 2, "disagree": 0, "too_close_to_tell": 1}, "mean_difference": 0.02, "mean_absolute_difference_as_percent_of_the_mean_size": 17.6, "mean_absolute_difference_in_changes_between_atoms_as_percent_of_their_mean_size": 12.5}}, "median minutes for one hole on 32 CPUs, with each functional starting from the last one's orbitals": {"PBEsol": 15.3, "r²SCAN": 11.5, "LAK": 12.3}, "run_times": ["single points of the ground state in VASP, in PBEsol, then r²SCAN, then LAK, 2 runs (288 to 289 atoms): 1,468 to 2,114 s each on 32 vCPUs (Intel Xeon).", "single points with a core hole in VASP, in PBEsol, then r²SCAN, then LAK, 12 runs (288 to 289 atoms): 1,246 to 6,157 s each on 32 vCPUs (AMD EPYC, Intel Xeon)."]}